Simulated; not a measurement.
{"formula": "Ag2CdSnS4", "space_group": "I-42m", "property": "point defect", "of": {"defect": "Ag vacancy"}, "method": {"name": "HSE06 supercell at one k-point, with the atoms held where r²SCAN+rVV10 left them after a search in PBEsol, and corrected for its size", "program": "VASP 6.6.1, with our DFT code for the band gap and the permittivities, and pydefect 0.10.1 for the correction", "known_error": "This sort of defect wasn't checked systematically, but donors' levels deeper than 0.1 eV were 0.3 eV from measured ones on average, and anion vacancies' 0.5 eV."}, "notes": ["Charges from +1 to −1 were calculated, in a supercell of 48 atoms whose images lie 10.8 Å apart. There, at one mean-value k-point, away from Γ, VASP relaxed eight defect structures with PBEsol, and then, with r²SCAN+rVV10, the best at each charge that the defect held. A relaxation stops, often at its first step in the second functional, once it is predicted to gain under 4 meV more in the first or 8 meV in the second, and that gain is counted. One that runs out of steps may have up to 50 meV left. The size correction (after Kumagai and Oba) uses a static permittivity of 9.0 to 10.2 by axis.", "A shallow level's depth isn't the hybrid's own, since the model takes its mass and permittivity from the study in r²SCAN.", "The remaining notes are on the crystal's structure and ground state.", "r²SCAN+rVV10 puts Cu's and Ag's filled d levels too high, so such a compound's gap is typically 0.6 to 1.1 eV too narrow, and can close."], "caution": "Some of these results are doubtful; see the notes after them.", "values": {"host_band_gap_eV": 1.31, "stable_charges": [0, -1], "transition_levels": [{"charges": "0/-1", "above_valence_band_eV": 0.09, "below_conduction_band_eV": 1.22, "kind": "shallow acceptor"}]}, "structure": {"cell": {"a": 5.705, "c": 11.887}, "sites": [["Ag", "4d", 0, 0.5, 0.25], ["Cd", "2a", 0, 0, 0], ["Sn", "2b", 0, 0, 0.5], ["S", "8i", 0.24, 0.24, 0.3784]], "relaxed_in": "r²SCAN+rVV10", "starting_structure": "a calculated one from the Alexandria database"}, "ground_state": {"method": "r²SCAN+rVV10", "program": "our DFT code", "energy_above_hull_meV_per_atom": 13, "magnetic_order": "none"}, "notes_on_the_results": {"notes": ["VASP then ran HSE06 on three of the defect's structures and on the perfect cell, with the atoms held. Those are the states that were stable in r²SCAN or might become so, and the hybrid hasn't tested any other charge. The valence-band top is the perfect cell's highest level, moved by r²SCAN's step from its k-point to the true top, and the gap of 1.3 eV is HSE06's by our DFT code. These values leave out spin–orbit coupling, which narrows the ground state's gap by 0.03 eV.", "As the Fermi level rises through the gap, the defect's charge goes from 0 to −1. (0/−1) is shallow: no deeper state of its hole was found, and a hydrogen-like model with a calculated band mass of 0.66 free-electron masses binds it by roughly 0.093 eV. No positive state was found to be stable in the gap (though +1 misses by only 0.02 eV).", "Counting from the valence-band top, the study from r²SCAN+rVV10's energies, in the same gap, has (0/−1) shallow, about 0.093 eV from the valence-band top by a hydrogen-like model.", "At a charge of −1, its 4 nearest S (at first 2.53 Å away) move about 0.2 Å inwards.", "In HSE06 some of the charge is in a band at a charge of 0, so that state is left out.", "These further numbers aren't settled. A state at a charge of 0 isn't counted, since some of the charge is in a band. If it is counted, then by HSE06's own states, at +1, 0 and −1, (0/−1) lies 0.13 eV above the valence-band top. The energy of so spread a hole depends on the cell. At its one k-point, the perfect crystal's highest filled level lies 0.08 eV below the valence-band top, and the hole gains up to 0.11 eV by exchange with itself.", "The remaining notes are on the crystal's structure and ground state.", "Another structure of this formula, one from OQMD in space group Pc, lies 7 meV per atom below the crystal."]}, "run_times": {"this_property": ["Our DFT code, r²SCAN single point, 2 runs (8 atoms): 8 s (75 k-points) and 12 s (200 k-points) on 4 vCPUs (AMD EPYC).", "Our DFT code, r²SCAN single point with band energies, 3 runs (8 atoms): from 11 s (5×5×5 k-mesh, bands at 4 k-points) to 25 s (147 k-points, bands at 70 k-points) on 4 vCPUs (AMD EPYC), summing to 48 s.", "Our DFT code, HSE06 single point with band energies (8 atoms, 75 k-points, bands at 1 k-point): 40 s on 16 vCPUs (AMD EPYC).", "Our DFT code, r²SCAN DFPT Γ-point phonons, permittivity and Born charges with their ground state (8 atoms, 200 k-points, 600-point k-mesh for the density and further k-points of its own for the field's response): 59 s on 16 vCPUs (AMD EPYC).", "pydefect, finite-size charge corrections, 9 runs: 2 to 4 s each on 4 vCPUs (AMD EPYC), summing to 31 s.", "Its runs, timed or not, include those on the perfect crystal, and the semilocal search for the defect's structures."]}}